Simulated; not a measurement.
{"formula": "CeYP2", "space_group": "R-3m", "property": "magnetic ground state among collinear orders", "method": {"name": "r²SCAN", "program": "dft", "known_error": "On compounds of Ce, Yb and the actinides in our tests, it told rightly whether a magnet has a net moment or is an antiferromagnet in 29 of 41, and gave moments to 30 of 43 that have no magnetic order. Its competing phases and elements may have used any of our builds. Put on one zero, their energies agreed within 0.13 meV per atom in nine of ten, but about one magnetic run in fifty ended in another state."}, "notes": ["The moments are spins alone, and a site's is that within a sphere whose radius is about 0.4 of its atom's shortest bond.", "The polarisation is averaged over about 0.1 eV.", "r²SCAN leaves the 4f electron of trivalent Ce at the Fermi level, which can make an insulator a metal. A partly filled 4f shell has several states in r²SCAN, and a calculation can end in one that is up to 0.1 eV per atom above the lowest.", "r²SCAN can give a metal moments that are too large, or that the real one lacks, and can choose the wrong order.", "The moment on Ce is the spin alone, without the orbital moment, which opposes the spin and is usually larger."], "caution": "Some of these results are doubtful; see the notes after them.", "structure": {"cell": {"a": 4.1, "c": 20.07}, "sites": [["Ce", "3a", 0, 0, 0], ["Y", "3b", 0, 0, 0.5], ["P", "6c", 0, 0, 0.2475]], "relaxed_in": "r²SCAN", "starting_structure": "a calculated one from the Alexandria database"}, "values": {"magnetic_order": "ferromagnetic", "kind_of_order_is_decided_in_this_method": false, "net_moment_μB_per_formula_unit": 0.85, "magnetisation_T": 0.1, "site_moments_μB": {"Ce": 0.83}, "spin_polarisation_at_fermi_level_percent": 84, "list_of_orders": [{"order": "parallel spins", "energy_meV_per_magnetic_atom": 0}, {"order": "spins opposed in none of the Ce–Ce pairs at 4.10 Å and half at 7.10 Å", "energy_meV_per_magnetic_atom": 0.4}, {"order": "spins opposed in 2/3 of the Ce–Ce pairs at 4.10 Å and 2/3 at 7.10 Å", "energy_meV_per_magnetic_atom": 3.2}, {"order": "spins opposed in 2/3 of the Ce–Ce pairs at 4.10 Å and 1/3 at 7.10 Å", "energy_meV_per_magnetic_atom": 3.5}]}, "ground_state": {"method": "r²SCAN", "program": "dft", "energy_above_hull_meV_per_atom": 1}, "notes_on_the_results": {"notes": ["By their coarse meshes of k-points, the list's energies can be several meV off.", "The magnetic order is undecided, since the lowest states are too close to rank with confidence. One of them has opposed spins and no net moment, and the values are for another.", "This is the lowest state found from seven collinear starts. The list's distances and energies, per Ce, are from rougher runs with fewer k-points, on the structure relaxed from parallel spins. With the full k-points, and relaxed only where that promised a gain, the best other state lies 0.4 meV per Ce higher. The list leaves out further states, from +3.8 up."]}}